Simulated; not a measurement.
{"formula": "AgInS2", "space_group": "R3m", "property": "elastic stiffness", "method": {"name": "r²SCAN, from the stresses under strains of about 1% with the atoms relaxed, at 0 K", "program": "dft", "known_error": "In our tests of r²SCAN on semiconductors and insulators without moments, the bulk modulus was typically 6% from the measured one (167 crystals), and the shear modulus 4%, mostly too high (57)."}, "notes": ["The constants are the independent ones, in Voigt's notation, with x along a and y in the plane of a and b.", "The first three moduli are a polycrystal's, as Hill's means of Reuss's and Voigt's bounds, and they give the sound speeds and the Debye temperature. The hydrostatic bulk modulus is a single crystal's, in the limit of zero pressure. The minimum conductivity is Cahill's estimate of what vibrations alone would carry in the same solid fully disordered, at high temperature, and isn't the crystal's.", "An elastically stable crystal can still have unstable vibrations.", "The remaining notes are on the crystal's structure and ground state.", "r²SCAN puts Cu's and Ag's filled d levels too high, so such a compound's gap is typically 0.6 to 1.1 eV too narrow, and can close."], "caution": "Some of these results are doubtful; see the notes after them.", "values": {"bulk_modulus_GPa": 69.6, "shear_modulus_GPa": 17.8, "young_modulus_GPa": 49.2, "poisson_ratio": 0.38, "elastically_stable": true, "elastic_constants_GPa": {"C11": 97.1, "C12": 47.8, "C13": 54.3, "C33": 126, "C44": 12.5, "C14": -8.1}, "density_g_per_cm3": 5.43, "hydrostatic_bulk_modulus_GPa": 68.8, "bulk_modulus_bounds_GPa": [68.8, 70.4], "shear_modulus_bounds_GPa": [14.7, 20.9], "universal_anisotropy_index": 2.1, "bulk_over_shear_modulus": 3.91, "young_moduli_along_x_y_z_GPa": [55.6, 55.6, 85.8], "linear_compressibilities_along_x_y_z_per_TPa": [5.81, 5.81, 2.92], "longitudinal_sound_speed_km_per_s": 4.14, "transverse_sound_speed_km_per_s": 1.81, "mean_sound_speed_km_per_s": 2.04, "debye_temperature_K": 217, "minimum_lattice_thermal_conductivity_W_per_m_K": 0.55}, "measured": ["Measured on AgInS2 (chalcopyrite, I-42d): Debye temperature 201 K.", "Measured on AgInS2 (chalcopyrite, I-42d): bulk modulus 54.1 GPa.", "Measured on AgInS2 (chalcopyrite, I-42d): density 5 g/cm³ (X-ray).", "Measured on AgInS2 (chalcopyrite, I-42d): density 4.97 g/cm³."], "structure": {"cell": {"a": 3.825, "c": 20.758}, "sites": [["Ag", "3a", 0, 0, 0], ["In", "3a", 0, 0, 0.1519], ["S", "3a", 0, 0, 0.4098], ["S", "3a", 0, 0, 0.8832]], "relaxed_in": "r²SCAN", "starting_structure": "a calculated one from the Materials Project"}, "ground_state": {"method": "r²SCAN", "program": "dft", "energy_above_hull_meV_per_atom": 59, "magnetic_order": "none"}, "notes_on_the_results": {"notes": ["The crystal is so anisotropic that its polycrystal's shear modulus, and what follows from that, is only a rough guide.", "The remaining notes are on the crystal's structure and ground state.", "The crystal lies 59 meV per atom above another structure of this formula, a measured one (COD 1509402) in space group I-42d."]}, "run_times": {"this_property": ["r²SCAN relaxation in a fixed cell for the elastic constants, 5 runs (4 atoms, 256 k-points): from 17 s (2 steps) to 40 s (7 steps) on 4 vCPUs (Intel Xeon), summing to 2.5 min."]}}